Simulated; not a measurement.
{"formula": "PbTcF6", "space_group": "C2/m", "property": "magnetic ground state among collinear orders", "method": {"name": "r²SCAN", "program": "dft", "known_error": "On insulators without a U in our tests, it told rightly whether a magnet has a net moment or is an antiferromagnet in 124 of 135, missed measured ordered moments by 0.4 μB on average, and gave an order to 9 of 22 that really have none. Its competing phases and elements may have used any of our builds. Put on one zero, their energies agreed within 0.13 meV per atom in nine of ten, but about one magnetic run in fifty ended in another state."}, "notes": ["The moments are spins alone, and a site's is that within a sphere whose radius is about 0.4 of its atom's shortest bond. That holds only a third to three quarters of a 4d or 5d ion's spin.", "A label such as F1 counts that element's sites, in the structure's order.", "The values with spin–orbit coupling rest on a further run, with no atom moved and the spins started along c. All the others leave it out.", "With spin–orbit coupling a gap in r²SCAN is usually too narrow, so it needn't be nearer the real one than the gap without."], "caution": "Some of these results are doubtful; see the notes after them.", "structure": {"cell": {"a": 9.702, "b": 6.224, "c": 5.819, "beta": 122.89}, "sites": [["Pb", "2a", 0, 0, 0], ["Tc", "2d", 0, 0.5, 0.5], ["F", "4i", 0.278, 0, 0.4206], ["F", "8j", 0.0644, 0.28, 0.7769]], "relaxed_in": "r²SCAN", "starting_structure": "a calculated one from the Alexandria database"}, "values": {"magnetic_order": "antiferromagnetic", "kind_of_order_is_decided_in_this_method": true, "net_moment_μB_per_formula_unit": 0.0, "site_moments_μB": {"Tc": [1.74, -1.74], "F1": [0.06, -0.06], "F2": [0.06, -0.06]}, "with_spin_orbit": {"sizes_of_spin_moments_μB": {"Tc": 1.73}}, "without_it_on_the_same_k_points": {"sizes_of_spin_moments_μB": {"Tc": 1.74}}, "list_of_orders": [{"order": "the ground state's order (spins opposed in none of the Tc–Tc pairs at 5.76 Å and all at 5.82 Å)", "energy_meV_per_magnetic_atom": -0.9}, {"order": "spins opposed in all of the Tc–Tc pairs at 5.76 Å and none at 5.82 Å", "energy_meV_per_magnetic_atom": -0.6}, {"order": "spins opposed in half of the Tc–Tc pairs at 5.76 Å and none at 5.82 Å", "energy_meV_per_magnetic_atom": -0.6}, {"order": "spins opposed in half of the Tc–Tc pairs at 5.76 Å and all at 5.82 Å", "energy_meV_per_magnetic_atom": -0.5}, {"order": "parallel spins", "energy_meV_per_magnetic_atom": 0}]}, "ground_state": {"method": "r²SCAN", "program": "dft", "energy_above_hull_meV_per_atom": 0}, "notes_on_the_results": {"notes": ["By their coarse meshes of k-points, the list's energies can be several meV off.", "The lowest orders that were compared lie within 1 meV per magnetic atom of each other, so in this method the crystal would order only below about 10 K, if at all, unless other pairs of spins couple more strongly.", "Spins are parallel out to 5.76 Å, and opposed in all of the Tc–Tc pairs at 5.82 Å and in all at 6.04 Å. The spins form alternating (001) layers, 4.9 Å apart.", "This is the lowest state found from seven collinear starts. The list's distances and energies, per Tc, are from rougher runs with fewer k-points, on the structure relaxed from parallel spins. With the full k-points, and relaxed only where that promised a gain, this state lies 0.9 meV per Tc below parallel spins. Relaxing this order promised next to no gain, so its structure is the one to which the parallel start relaxed. The list leaves out further states, from −0.5 up.", "Without a U, the gap in r²SCAN of a compound with moments on an open d shell can be several times too narrow."]}}